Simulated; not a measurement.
{"formula": "BaMg2Si2", "space_group": "I4/mmm", "property": "phonon-limited electrical resistivity", "method": {"name": "Harmonic phonons and their coupling to the electrons by linear response in r²SCAN, without spin–orbit coupling, and then the Boltzmann equation, whose result our own script scales to the converged plasma energy", "program": "dft", "known_error": "In our tests it gave 0.35 to 1.6 times the measured resistivities of 37 compounds, and typically 0.85 times."}, "notes": ["The mesh of phonons stands for a supercell 13 Å wide. The electrons' smearing of 0.4 eV, with which the phonons were calculated, can hide a weak charge-density wave. For the sums over the Fermi surface, the phonons and their coupling were interpolated onto a much denser mesh.", "The resistivity that is given without an axis is the inverse of the conductivity's mean over directions, the mean free path is a mean too, and the plasma energy a root mean square.", "In our tests on 20 superconductors, λ in r²SCAN was typically 1.5 times the value inferred from experiment."], "caution": "Some of these results are doubtful; see the notes after them.", "values": {"resistivity_300K_microohm_cm": 65, "resistivity_by_axis_300K_microohm_cm": {"a": 59, "c": 81}, "resistivity_rise_300K_percent_per_K": 0.37, "resistivity_77K_microohm_cm": 8.9, "resistivity_of_8nm_wire_along_best_of_three_axes_300K_microohm_cm": 120, "current_weighted_mean_free_path_300K_nm": 10, "drude_lifetime_300K_fs": 20, "electronic_thermal_conductivity_by_wiedemann_franz_300K_W_per_m_K": 11, "plasma_energy_eV": 2.0, "plasma_energy_by_axis_eV": {"a": 2.1, "c": 1.7}, "root_mean_square_fermi_speed_1e6_m_per_s": 0.49, "states_of_both_spins_at_fermi_level_per_eV_per_atom": 0.15, "electron_phonon_coupling_lambda": 0.21, "transport_electron_phonon_coupling": 0.24, "phonon_energy_below_which_half_of_the_transport_coupling_lies_meV": 18, "phonon_energy_below_which_half_of_the_resistivity_at_77K_lies_meV": 17}, "structure": {"cell": {"a": 4.652, "c": 11.024}, "sites": [["Ba", "2a", 0, 0, 0], ["Mg", "4d", 0, 0.5, 0.25], ["Si", "4e", 0, 0, 0.3878]], "relaxed_in": "r²SCAN", "starting_structure": "a measured one from the Crystallography Open Database"}, "ground_state": {"method": "r²SCAN", "program": "dft", "energy_above_hull_meV_per_atom": 0, "magnetic_order": "none"}, "notes_on_the_results": {"notes": ["In μΩ cm, the resistivity is 1207 times the transport coupling, λ_tr, over the square of the plasma energy in eV, times 0.94 for how fully 300 K excites the phonons, and times 0.93 for the rest: the current favours the states that scatter least, and the bands change within kT of the Fermi level. The rise with temperature and the value at 77 K are by Ziman's formula, which at 77 K lay 10 to 80% above the full Boltzmann equation in our tests.", "The wire is a square one along a, the best of three directions at right angles, whose walls scatter every electron diffusely. Wires in other directions may differ: in our two tests on cubic metals, they gave up to 7% more in NiAl, and about twice as much in ReO₃.", "The mean free path isn't scaled to the converged plasma energy, and its convergence with the mesh for the Fermi surface wasn't checked. With an eighth of the points on the mesh for the Fermi surface, the resistivity comes out within 1%, and the wire's differs by under 1%. The full mesh's density of states is within 3% of the converged one. The phonons' own mesh wasn't refined. At q = (0.5, 0, 0.5) in the reciprocal axes of the cell that is given, where a distortion would double the primitive cell, the phonons are merely interpolated, so an instability there could be missed.", "The remaining notes are on the crystal's structure and ground state.", "Learned potentials relaxed some other structures of this formula and put them higher, and DFT didn't calculate them, so one may still be lower."]}, "run_times": {"this_property": ["r²SCAN single point, 2 runs (5 atoms): 5 s (75 k-points) and 8 s (864 k-points) on 4 vCPUs (Intel Xeon).", "r²SCAN relaxation (5 atoms, 400 k-points, 2 steps): 13 s on 4 vCPUs (Intel Xeon).", "r²SCAN DFPT electron–phonon coupling with its ground state, Boltzmann resistivity and Eliashberg equations (5 atoms, 432 k-points, 16-point q-mesh, 8,192-point fine k- and q-mesh): 26 min on 16 vCPUs (AMD EPYC).", "Together these used 7.0 vCPU-hours."]}}